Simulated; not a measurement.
{"formula": "VCr3Ir4", "space_group": "I4/mmm", "property": "altermagnetism and spin splitting", "method": {"name": "r²SCAN", "program": "dft", "known_error": "Its classing of a given order agreed with a second analysis for all 137 antiferromagnets in our tests, so it is as sure as the calculated order and structure."}, "notes": ["The values leave out spin–orbit coupling.", "The remaining notes are on the crystal's structure and ground state.", "r²SCAN puts the magnetic metals Cr, Fe and Co too low in energy beside many of their compounds, so one that has been made can seem unstable, most of all where that element is among its competing phases.", "r²SCAN can give a metal moments that are too large, or that the real one lacks, and can choose the wrong order.", "r²SCAN's large moments on Cr made several metals' volumes over 5% too large in our tests."], "structure": {"cell": {"a": 3.879, "c": 14.556}, "sites": [["V", "2a", 0, 0, 0], ["Cr", "2b", 0, 0, 0.5], ["Cr", "4e", 0, 0, 0.25], ["Ir", "8g", 0, 0.5, 0.1215]], "relaxed_in": "r²SCAN", "starting_structure": "a calculated one from the Alexandria database"}, "values": {"is_altermagnet": false, "largest_spin_moment_within_a_sphere_μB": 2.73}, "ground_state": {"method": "r²SCAN", "program": "dft", "energy_above_hull_meV_per_atom": 15, "magnetic_order": "antiferromagnetic"}, "notes_on_the_results": {"notes": ["In the calculated order, spins are opposed in all of the Cr2–Cr2 pairs at 2.74 Å and in none of the Cr1–Cr2 pairs at 3.64 Å. An element's sites are numbered as they come in the structure. The real crystal's pattern can be another.", "It isn't an altermagnet, since a translation takes one spin's atoms to the other's, which makes the two spins' bands the same at every k-point. None of the orders that were searched is one."]}}